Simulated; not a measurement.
{"formula": "Ni5Cu3", "space_group": "Cmmm", "property": "Bader charges", "method": {"name": "r²SCAN, with Bader's analysis of the density", "program": "our DFT code", "known_error": "In our tests on over 100 crystals, our DFT code's and VASP's mean charges of an element differed by 0.01 e in the median, and by about 0.3 e at most, in perchlorates, where our DFT code's match a calculation with all the electrons."}, "notes": ["A Bader charge is not an oxidation state: in a salt it's usually smaller, and in an alloy it also counts how the atoms share the space.", "Our own script averages the atoms' charges, and gives any maximum of the density on a bond between two like atoms of a non-metal or metalloid to those atoms.", "Electrons between the atoms, as in an electride, count as an atom's unless the density has a maximum there.", "The remaining notes are on the crystal's structure and ground state.", "r²SCAN can give a metal moments that are too large, or that the real one lacks, and can choose the wrong order."], "caution": "The crystal's structure or ground state is in some doubt; see the notes after the results.", "values": {"mean_charges_e": {"Ni": -0.02, "Cu": 0.04}, "mean_basin_volumes_Å3": {"Ni": 10.9, "Cu": 10.7}}, "structure": {"cell": {"a": 7.028, "b": 7.037, "c": 3.496}, "sites": [["Ni", "2a", 0, 0, 0], ["Ni", "4e", 0.25, 0.25, 0], ["Ni", "4j", 0, 0.2445, 0.5], ["Cu", "2b", 0.5, 0, 0], ["Cu", "4h", 0.2518, 0, 0.5]], "relaxed_in": "r²SCAN", "starting_structure": "a calculated one from the Alexandria database"}, "ground_state": {"method": "r²SCAN", "program": "our DFT code", "energy_above_hull_meV_per_atom": 63, "magnetic_order": "ferromagnetic"}, "notes_on_the_results": {"notes": ["The remaining notes are on the crystal's structure and ground state.", "Another structure of this formula, one from Alexandria in space group R-3m, lies 14 meV per atom below the crystal."]}, "run_times": {"this_property": ["Our DFT code, r²SCAN single point with Bader charges (8 atoms, 1,008 k-points, spin-polarised): 55 s on 16 vCPUs (Intel Xeon)."]}}